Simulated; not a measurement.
{"formula": "Ca12Ag6Ga", "space_group": "Im-3", "property": "Bader charges", "method": {"name": "r²SCAN, with Bader's analysis of the density", "program": "our DFT code", "known_error": "In our tests on over 100 crystals, our DFT code's and VASP's mean charges of an element differed by 0.01 e in the median, and by about 0.3 e at most, in perchlorates, where our DFT code's match a calculation with all the electrons."}, "notes": ["A Bader charge is not an oxidation state: in a salt it's usually smaller, and in an alloy it also counts how the atoms share the space.", "Our own script averages the atoms' charges, and gives any maximum of the density on a bond between two like atoms of a non-metal or metalloid to those atoms.", "Electrons between the atoms, as in an electride, count as an atom's unless the density has a maximum there."], "structure": {"cell": {"a": 10.468}, "sites": [["Ca", "24g", 0, 0.181, 0.2896], ["Ag", "12e", 0.1306, 0, 0.5], ["Ga", "2a", 0, 0, 0]], "relaxed_in": "r²SCAN", "starting_structure": "a calculated one from the Alexandria database"}, "values": {"mean_charges_e": {"Ca": 1.2, "Ag": -1.8, "Ga": -3.08}, "mean_basin_volumes_Å3": {"Ca": 19.1, "Ag": 44.3, "Ga": 67.8}, "electrons_outside_the_atoms_per_formula_unit": 0.53}, "ground_state": {"method": "r²SCAN", "program": "our DFT code", "energy_above_hull_meV_per_atom": 66, "magnetic_order": "none"}, "notes_on_the_results": {"notes": ["The density has maxima away from the nuclei, whose 0.53 electrons per formula unit belong to no atom."]}, "run_times": {"this_property": ["Our DFT code, r²SCAN single point with Bader charges (19 atoms, 6×6×6 k-mesh): 17 s on 16 vCPUs (Intel Xeon)."]}}